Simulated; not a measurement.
{"formula": "CsSbSe2", "space_group": "P2_1/c", "property": "spin–orbit splittings at the band edges", "method": {"name": "r²SCAN with spin–orbit coupling", "program": "dft", "known_error": "In our tests on 11 semiconductors with no atom heavier than tellurium, r²SCAN's split-off energies were typically 5% under the measured ones (in Carrier and Wei, arXiv:cond-mat/0403409), while its gaps are usually too narrow, and its spin splittings have had only one test against measurement (Sakano et al., arXiv:1205.3005)."}, "notes": ["The bands, and so the gap, were made self-consistent with spin–orbit coupling, with no atom moved.", "The crystal has an inversion, which with time reversal keeps every level twofold, so no band's spins are split.", "Coordinates of k are in the reciprocal axes of the conventional cell.", "The remaining notes are on the crystal's structure and ground state.", "A measured crystal that otherwise matches it is reported with a distortion to a lower symmetry, which the calculated one lacks.", "The gap in r²SCAN+rVV10 is typically 20 to 30% too narrow, by our tests."], "values": {"r²SCAN_gap_without_the_coupling_eV": 1.56, "r²SCAN_gap_with_the_coupling_eV": 1.54, "valence_top_at": "near k = (0.04, 0, 0.38)", "conduction_bottom_at": "zone-boundary point k = (0.5, 0, 0)", "valence_spin_splitting_meV": 0, "valence_spin_splitting_coefficient_α_eV_Å": 0, "conduction_spin_splitting_meV": 0, "conduction_spin_splitting_coefficient_α_eV_Å": 0}, "structure": {"cell": {"a": 7.571, "b": 10.191, "c": 7.477, "beta": 102.74}, "sites": [["Cs", "4e", 0.1655, 0.0614, 0.2881], ["Sb", "4e", 0.4096, 0.6692, 0.369], ["Se", "4e", 0.1724, 0.7476, 0.5453], ["Se", "4e", 0.3233, 0.07, 0.7964]], "relaxed_in": "r²SCAN+rVV10", "starting_structure": "a calculated one from the Materials Project"}, "ground_state": {"method": "r²SCAN+rVV10", "program": "dft", "energy_above_hull_meV_per_atom": 0, "magnetic_order": "none"}, "notes_on_the_results": {"notes": ["Without the coupling, neither edge is a threefold level that lies clear of the other bands, so no split-off energy is given."]}, "run_times": {"this_property": ["r²SCAN single point (16 atoms, 16 k-points): 15 s on 4 vCPUs (AMD EPYC).", "r²SCAN single point (16 atoms, 72 k-points): 8 s on 16 vCPUs (AMD EPYC).", "r²SCAN single point with band energies, 2 runs (16 atoms, 16 k-points): 15 s (bands at 28 k-points) and 16 s (bands at 71 k-points) on 16 vCPUs (AMD EPYC).", "r²SCAN+SOC single point with band energies (16 atoms, 16 k-points, with a search for the band edges over many further k-points): 25 s on 16 vCPUs (AMD EPYC).", "Together these used 18 vCPU-minutes."]}}